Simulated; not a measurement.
{"formula": "CaYCu4Si4", "space_group": "P4/mmm", "property": "plasma frequency and Fermi velocity", "method": {"name": "r²SCAN", "program": "The DFT code and BoltzTraP2 26.3.1", "known_error": "In our tests on 28 metals, its plasma frequencies missed the measured ones by 13% in the median and were mostly too high, most of all in the magnets Fe and FeSn, at 1.7 and 2.6 times the measured."}, "notes": ["BoltzTraP2 interpolated the bands from 315 irreducible k-points. The sums over the Fermi surface are at 300 K, without spin–orbit coupling. The plasma frequency is Drude's, unscreened. All electrons are taken to have one mean free path λ, which isn't calculated. Correlations that make electrons heavier are left out."], "structure": {"cell": {"a": 3.989, "c": 9.918}, "sites": [["Ca", "1a", 0, 0, 0], ["Y", "1d", 0.5, 0.5, 0.5], ["Cu", "4i", 0, 0.5, 0.251], ["Si", "2g", 0, 0, 0.3819], ["Si", "2h", 0.5, 0.5, 0.1196]], "relaxed_in": "r²SCAN", "starting_structure": "a calculated one, made by putting other elements into a structure from the Materials Project or the Crystallography Open Database and relaxing it with the learned potential PET-OMat"}, "values": {"plasma_frequency_eV": 5.01, "rms_fermi_velocity_1e5_m_per_s": 7.96, "resistivity_times_mean_free_path_1e-16_ohm_m2": 16.1, "lowest_plasma_frequency_eV": 4.78, "highest_plasma_frequency_eV": 5.12, "resistivity_times_mean_free_path_along_best_axis_1e-16_ohm_m2": 15.7, "resistivity_times_mean_free_path_along_worst_axis_1e-16_ohm_m2": 17.1}, "ground_state": {"method": "r²SCAN", "program": "dft", "energy_above_hull_meV_per_atom": 0, "magnetic_order": "none"}, "notes_on_the_results": {"notes": ["The plasma frequency is 5.12 eV in the ab plane and 4.78 along c, with a root mean square of 5.01. On their own k-mesh, these sums have 0.24 states per eV and atom at the Fermi level.", "The resistivity times λ is 15.7 × 10⁻¹⁶ Ω m² in the ab plane and 17.1 along c, with a harmonic mean of 16.1."]}, "run_times": {"this_property": ["r²SCAN single point with band energies (10 atoms, 294 k-points, bands at 56 k-points): 18 s on 4 vCPUs (AMD EPYC).", "r²SCAN single point with band energies, 4 runs (10 atoms, 294 k-points): from 9 s (bands at 140 k-points) to 14 s (bands at 320 k-points) on 16 vCPUs (AMD EPYC), summing to 47 s.", "BoltzTraP2, band interpolation and Boltzmann transport, 3 runs (10 atoms, 4 bands): from 7 s (56 irreducible k-points) to 8 s (315 irreducible k-points) on 4 vCPUs (Intel Xeon), summing to 23 s.", "Together these used 15 vCPU-minutes."]}}